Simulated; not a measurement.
{"formula": "CaMg6ZnO8", "space_group": "P4/mmm", "property": "refractive index and optical absorption", "method": {"name": "r²SCAN by independent particles, moved to HSE06's gap, without excitons, local fields, phonons or spin–orbit coupling", "program": "dft", "known_error": "In our tests on 54 crystals with direct gaps over 1.2 eV, it missed the refractive index measured below the gap by 3% on average, while Abbe numbers were about a quarter too high, and absorption near the edge was often only half the measured."}, "notes": ["The remaining notes are on the crystal's structure and ground state.", "The gap in r²SCAN is typically 20 to 30% too narrow, by our tests."], "caution": "The crystal's structure or ground state is in some doubt; see the notes after the results.", "structure": {"cell": {"a": 4.323, "c": 8.563}, "sites": [["Ca", "1a", 0, 0, 0], ["Mg", "1b", 0, 0, 0.5], ["Mg", "1d", 0.5, 0.5, 0.5], ["Mg", "4i", 0, 0.5, 0.2562], ["Zn", "1c", 0.5, 0.5, 0], ["O", "2e", 0, 0.5, 0.5], ["O", "2f", 0, 0.5, 0], ["O", "2g", 0, 0, 0.2647], ["O", "2h", 0.5, 0.5, 0.2532]], "relaxed_in": "r²SCAN", "starting_structure": "a calculated one from the Alexandria database"}, "values": {"refractive_index_at_long_wavelengths": 1.77, "electronic_permittivity": 3.13, "refractive_index_at_589_nm": 1.79, "refractive_index_at_589_nm_by_polarisation": {"across c": 1.8, "along c": 1.78}, "birefringence_at_long_wavelengths": 0.016, "birefringence_at_589_nm": 0.018, "abbe_number": 51, "onset_of_direct_absorption_at_1_per_μm_eV": 5.21, "onset_above_band_gap_eV": 0.68, "onset_of_direct_absorption_at_10_per_μm_eV": 5.93, "direct_absorption_at_589_nm_per_μm": 0, "efficiency_of_an_ideal_solar_cell_0.5_μm_thick_by_direct_absorption_percent": 0.0}, "ground_state": {"method": "r²SCAN", "program": "dft", "energy_above_hull_meV_per_atom": 84, "magnetic_order": "none"}, "notes_on_the_results": {"notes": ["Every transition is moved up by 1.01 eV, which makes the least direct gap 5.18 eV, as in HSE06. The band gap in HSE06 is 4.53 eV, and without phonons nothing is absorbed between the two. The calculated cell is nearly 8 copies of a smaller one, whose bands it folds together, so the least direct gap here may be an indirect gap of that smaller cell.", "The transition across r²SCAN's least direct gap, at Γ in this cell's folded zone, is allowed: its Kane energy 2|p|²/m is 3.59 eV, as a mean over polarisations (5.4 across c and 0.00 along c). That is summed over the 2 transitions within about 0.03 eV of the lowest.", "Some polarisation reaches 1 per μm at 5.20 eV, and at 5.39 eV all of them do, a spread of 0.20 eV. By axis, it is first reached at 5.20 eV across c and 5.39 eV along c.", "Up to 12 eV, the mean ε₂, smoothed by 0.1 eV, has a peak of 4.4 at 10.4 eV.", "The onsets share the error of HSE06's gap. In our tests on crystals other than halides to which it gave 4 to 6 eV, HSE06 missed 14 measured band gaps by 0.4 eV on average, nearly always too narrow, and 28 edges of absorption by as much, either way.", "The remaining notes are on the crystal's structure and ground state.", "Learned potentials relaxed some other structures of this formula and put them higher, and DFT didn't calculate them, so one may still be lower."]}, "run_times": {"this_property": ["HSE06 single point with band energies (16 atoms, 75 k-points, bands at 2 k-points): 16 s on 16 vCPUs (AMD EPYC).", "r²SCAN single point with independent-particle optics (16 atoms, 100 k-points, 50-point k-mesh for the optics, 110 bands, k·p interpolation between the k-points): 42 s on 4 vCPUs (AMD EPYC).", "r²SCAN single point with independent-particle optics (16 atoms, 100 k-points, 1 k-point for the optics, 30 empty bands): 11 s on 4 vCPUs (AMD EPYC).", "Together these used 7.8 vCPU-minutes."]}}